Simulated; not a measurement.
{"formula": "ZrNiBC", "space_group": "P4/nmm", "property": "electric field gradients and quadrupole couplings", "method": {"name": "r²SCAN", "program": "our DFT code", "known_error": "In our tests on 74 crystals, 83 quadrupole couplings of various elements lay typically 10% from the measured ones, and within 25% four times in five, though small ones can be far off."}, "notes": ["The gradients are for atoms at rest. Vzz is the tensor's principal value of largest size. A coupling is the size of eQVzz/h, for the isotope's tabulated quadrupole moment Q (Stone, IAEA, INDC(NDS)-0833, 2021).", "The gradient at Ni is less sure than the known error says. In our repeats of gradients over 0.3 × 10²¹ V/m² that passed our other checks, our DFT code's and VASP's sizes differed by over a quarter at 17 of 48 sites of Ni and 12 of 44 of Ir, against 4% of all others."], "caution": "Some of these results are doubtful; see the notes after them.", "structure": {"origin_choice": 2, "cell": {"a": 3.381, "c": 7.459}, "sites": [["Zr", "2c", 0.25, 0.25, 0.3416], ["Ni", "2a", 0.75, 0.25, 0], ["B", "2c", 0.25, 0.25, 0.8416], ["C", "2c", 0.25, 0.25, 0.6373]], "relaxed_in": "r²SCAN", "starting_structure": "a calculated one, made by putting other elements into a structure from the Materials Project or the Crystallography Open Database and relaxing it with the learned potential PET-OMat"}, "values": {"sites": {"Zr": {"Vzz_1e21_V_per_m2": -0.89, "asymmetry": 0.0, "isotope": "91Zr", "quadrupole_coupling_size_MHz": 3.8, "highest_NQR_line_MHz": 1.14}, "Ni": {"Vzz_1e21_V_per_m2": 2.86, "asymmetry": 0.0, "isotope": "61Ni", "quadrupole_coupling_size_MHz": 11.2, "highest_NQR_line_MHz": 5.6}, "B": {"Vzz_1e21_V_per_m2": -1.42, "asymmetry": 0.0, "Vzz_axis": "along c (towards a neighbouring C)", "isotope": "11B", "quadrupole_coupling_size_MHz": 1.4, "highest_NQR_line_MHz": 0.698}, "C": {"Vzz_1e21_V_per_m2": -1.8, "asymmetry": 0.0}}}, "ground_state": {"method": "r²SCAN", "program": "our DFT code", "energy_above_hull_meV_per_atom": 0, "magnetic_order": "none"}, "notes_on_the_results": {"notes": ["By Löwdin's projections, B's p orbital along the axis of Vzz holds 0.97 electrons, and the two across it 0.89 each on average. These counts move charge from anions to cations, so they compare only between sites with like neighbours, and to about 0.03 electron. In our tests an imbalance of under 0.2 electron followed the gradient poorly.", "At Zr, Ni and C, a coarser mesh of k-points may change the gradient by up to a quarter, or by 0.04 × 10²¹ V/m² where it is small."]}, "run_times": {"this_property": ["Our DFT code, r²SCAN single point with electric field gradients (8 atoms, 4,536 k-points): 13 s on 16 vCPUs (AMD EPYC).", "Our DFT code, r²SCAN single point with electric field gradients (8 atoms, 2,028 k-points): 24 s on 4 vCPUs (AMD EPYC).", "Our DFT code, r²SCAN single point (8 atoms, 1,024 k-points): 19 s on 4 vCPUs (AMD EPYC).", "Together these used 6.3 vCPU-minutes."]}}